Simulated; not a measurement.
{"formula": "Na2TlAg3Br6", "space_group": "C2/m", "property": "orbital make-up of the electronic states", "method": {"name": "r²SCAN+rVV10, with Löwdin's projections of the states", "program": "our DFT code", "known_error": "In our tests on 61 crystals, our DFT code and VASP agreed within 0.05 eV on a centre and 1 point on a share nine times in ten, but another choice of orbitals often changes a share by 10 to 60% of itself, and typically moves a centre by 0.1 eV, or by 0.3 for an early metal's d and 0.7 for a metal's p."}, "notes": ["Our DFT code projects the states on free atoms' orbitals, made orthogonal by Löwdin's method, and our own script averages over energy, so counts and shares are approximate.", "A shell's centre is the mean energy of the middle 80% of its filled states, over all its element's atoms, and its marks are the means around their 10% and 90% points. Its count includes its share of the bonds, so a formally empty shell has one too.", "Energies are from the valence-band top, and states are counted down to −12 eV, or −17 for Tl 6s, Tl 6p and Br 4p. A shell may have gaps between its marks, so its centre is a mean and needn't be a level. Weight in a distant band can pull a mark far out, and the centre too.", "The shares of the highest filled and the lowest empty state are means over any states that are degenerate with them. Those within 0.3 eV can differ, since a flatter band nearby can outweigh that state.", "These states are calculated without spin–orbit coupling, which would split Br 4p and Tl 6p.", "The remaining notes are on the crystal's structure and ground state.", "r²SCAN+rVV10 puts Cu's and Ag's filled d levels too high, so such a compound's gap is typically 1 to 2 eV too narrow, and can close."], "caution": "Some of these results are doubtful; see the notes after them.", "structure": {"cell": {"a": 18.143, "b": 4.196, "c": 8.48, "beta": 102.5}, "sites": [["Na", "4i", 0.3314, 0, 0.662], ["Tl", "2a", 0, 0, 0], ["Ag", "2c", 0, 0, 0.5], ["Ag", "4i", 0.3362, 0, 0.1696], ["Br", "4i", 0.1657, 0, 0.5855], ["Br", "4i", 0.1785, 0, 0.0879], ["Br", "4i", 0.4961, 0, 0.278]], "relaxed_in": "r²SCAN+rVV10", "starting_structure": "a calculated one from the Alexandria database"}, "values": {"filled_shells": {"Tl 6s": {"electrons_per_atom": 1.9, "centre_eV": -4.25, "lower_mark_eV": -6.0, "upper_mark_eV": -0.7}, "Tl 6p": {"electrons_per_atom": 1.0, "centre_eV": null, "lower_mark_eV": null, "upper_mark_eV": -1.2}, "Ag 4d": {"electrons_per_atom": 9.9, "centre_eV": -2.66, "lower_mark_eV": -3.9, "upper_mark_eV": -1.2}, "Br 4p": {"electrons_per_atom": 5.6, "centre_eV": -2.91, "lower_mark_eV": -4.3, "upper_mark_eV": -1.1}}, "shares_within_0.3_eV_of_the_valence_band_top_percent": {"Br 4p": 56, "Ag 4d": 23, "Tl 6s": 18, "Tl 6p": 1, "the rest": 2}, "shares_within_0.3_eV_of_the_conduction_band_bottom_percent": {"Tl 6p": 17, "Br 4p": 11, "Tl 6s": 2, "Ag 4d": 1, "the rest": 69}, "shares_of_the_highest_filled_state_percent": {"Br 4p": 58, "Ag 4d": 22, "Tl 6s": 19, "the rest": 1}, "shares_of_the_lowest_empty_state_percent": {"Tl 6p": 8, "Br 4p": 7, "Tl 6s": 3, "Ag 4d": 1, "the rest": 81}}, "ground_state": {"method": "r²SCAN+rVV10", "program": "our DFT code", "energy_above_hull_meV_per_atom": 38, "magnetic_order": "none"}, "notes_on_the_results": {"notes": ["Part of Tl 6p lies far down, among the s bands, which pull its lower mark down to −15.2 eV, and can pull its centre too, which comes out at −5.41 eV, so neither is given as a value.", "The rest of the states lies in shells that aren't named, such as most elements' outer s, or in no orbital, as between the atoms. At the conduction-band bottom it is so large that the named shells are a poor description. Most metals' empty p shells aren't projected on, so their neighbours' counts and shares take in part of that weight."]}, "run_times": {"this_property": ["Our DFT code, r²SCAN+rVV10 single point with density of states (12 atoms, 108 k-points, 1,372-point k-mesh for the density of states): 1.7 min on 16 vCPUs (Intel Xeon)."]}}